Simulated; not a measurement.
{"formula": "La2Ga3Ge", "space_group": "Pmm2", "property": "Bader charges", "method": {"name": "r²SCAN, with Bader's analysis of the density", "program": "our DFT code", "known_error": "In our tests on over 100 crystals, our DFT code's and VASP's mean charges of an element differed by 0.01 e in the median, and by about 0.3 e at most, in perchlorates, where our DFT code's match a calculation with all the electrons."}, "notes": ["Sites are numbered by element in the order of the structure's list, and are given only where an element's atoms differ by 0.05 e or more.", "A Bader charge is not an oxidation state: in a salt it's usually smaller, and in an alloy it also counts how the atoms share the space.", "Our own script averages the atoms' charges, and gives any maximum of the density on a bond between two like atoms of a non-metal or metalloid to those atoms.", "Electrons between the atoms, as in an electride, count as an atom's unless the density has a maximum there."], "structure": {"cell": {"a": 4.263, "b": 4.488, "c": 7.376}, "sites": [["La", "1a", 0, 0, 0], ["La", "1c", 0.5, 0, 0.4933], ["Ga", "1b", 0, 0.5, 0.3351], ["Ga", "1b", 0, 0.5, 0.6669], ["Ga", "1d", 0.5, 0.5, 0.8255], ["Ge", "1d", 0.5, 0.5, 0.1606]], "relaxed_in": "r²SCAN", "starting_structure": "a calculated one from the Alexandria database"}, "values": {"mean_charges_e": {"La": 1.42, "Ga": -0.6, "Ge": -1.04}, "charges_of_unlike_sites_e": {"Ga1": -0.53, "Ga2": -0.67, "Ga3": -0.6}, "mean_basin_volumes_Å3": {"La": 24.1, "Ga": 22.4, "Ge": 25.5}}, "ground_state": {"method": "r²SCAN", "program": "our DFT code", "energy_above_hull_meV_per_atom": 0, "magnetic_order": "none"}, "run_times": {"this_property": ["Our DFT code, r²SCAN single point with Bader charges (6 atoms, 630 k-points): 39 s on 4 vCPUs (AMD EPYC)."]}}